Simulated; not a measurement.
{"formula": "USn4Se7", "space_group": "Cm", "property": "magnetic ground state among collinear orders", "method": {"name": "r²SCAN+rVV10", "program": "dft", "known_error": "On compounds of Ce, Yb and the actinides in our tests, it told rightly whether a magnet has a net moment or is an antiferromagnet in 29 of 41, and gave moments to 30 of 43 that have no magnetic order. Its competing phases and elements may have used any of our builds. Put on one zero, their energies agreed within 0.13 meV per atom in nine of ten, but about one magnetic run in fifty ended in another state."}, "notes": ["The moments are spins alone, and a site's is that within a sphere whose radius is about 0.4 of its atom's shortest bond.", "A label such as Sn1 counts that element's sites, in the structure's order.", "The values with spin–orbit coupling rest on a further run, with no atom moved and the spins started along c. All the others leave it out. A small change in an actinide's spin doesn't show that the coupling matters little.", "The polarisation is averaged over about 0.1 eV.", "A partly filled 5f shell has several states in r²SCAN, and a calculation can end in one that is up to 0.1 eV per atom above the lowest, with another gap and another ranking of the magnetic orders.", "The moments on uranium are the spins alone, without the orbital moment, which opposes the spin and is usually as large or larger. The real moments on uranium, and their order, may be quite different, or they may vanish.", "r²SCAN+rVV10 can give a metal moments that are too large, or that the real one lacks, and can choose the wrong order."], "caution": "Some of these results are doubtful; see the notes after them.", "values": {"magnetic_order": "ferromagnetic", "kind_of_order_is_decided_in_this_method": false, "net_moment_μB_per_formula_unit": 1.98, "magnetisation_T": 0.067, "site_moments_μB": {"U": 1.84, "Sn1": 0.04, "Se3": -0.08, "Se5": -0.08, "Se7": -0.05}, "spin_polarisation_at_fermi_level_percent": 75, "with_spin_orbit": {"sizes_of_spin_moments_μB": {"U": 1.7}, "net_spin_moment_μB_per_formula_unit": 1.87}, "without_it_on_the_same_k_points": {"sizes_of_spin_moments_μB": {"U": 1.84}, "net_spin_moment_μB_per_formula_unit": 1.97}, "list_of_orders": [{"order": "parallel spins", "energy_meV_per_magnetic_atom": 0}, {"order": "spins opposed in all of the U–U pairs at 4.07 Å, half at 7.04 Å and none at 12.87 Å", "energy_meV_per_magnetic_atom": 62}, {"order": "spins opposed in all of the U–U pairs at 4.07 Å, half at 7.04 Å and all at 12.87 Å", "energy_meV_per_magnetic_atom": 62}, {"order": "spins opposed in none of the U–U pairs at 4.07 Å, none at 7.04 Å and half at 12.87 Å", "energy_meV_per_magnetic_atom": 71}]}, "structure": {"cell": {"a": 13.47, "b": 4.075, "c": 12.867, "beta": 103.58}, "sites": [["U", "2a", 0, 0, 0], ["Sn", "2a", 0.0961, 0, 0.425], ["Sn", "2a", 0.2557, 0, 0.851], ["Sn", "2a", 0.4277, 0, 0.5847], ["Sn", "2a", 0.767, 0, 0.2462], ["Se", "2a", 0.0755, 0, 0.6244], ["Se", "2a", 0.1197, 0, 0.2161], ["Se", "2a", 0.3792, 0, 0.0573], ["Se", "2a", 0.4514, 0, 0.3731], ["Se", "2a", 0.6268, 0, 0.9638], ["Se", "2a", 0.7408, 0, 0.4567], ["Se", "2a", 0.8763, 0, 0.7937]], "relaxed_in": "r²SCAN+rVV10", "starting_structure": "a calculated one from the Alexandria database"}, "ground_state": {"method": "r²SCAN+rVV10", "program": "dft", "energy_above_hull_meV_per_atom": 48}, "notes_on_the_results": {"notes": ["By their coarse meshes of k-points, the list's energies can be several meV off.", "The magnetic order is undecided, since the lowest states are too close to rank with confidence. One of them has opposed spins and no net moment, and the values are for another.", "This is the lowest state found from eight collinear starts. The list's distances and energies, per U, are from rougher runs with fewer k-points, on the structure relaxed from parallel spins. With the two compared states relaxed and with the full k-points, the best other state (spins opposed in none of the pairs at 4.07 Å, none at 7.04 Å and all at 12.87 Å) lies 2.3 meV per U higher. The list leaves out further states, from +72 up.", "The minority spin has a gap of 0.38 eV, with the Fermi level within 0.05 eV of its upper edge. r²SCAN puts the filled 5f levels of uranium too high and the empty ones too low, which can close a gap, and then makes its magnetic order and spin polarisation unreliable."]}}